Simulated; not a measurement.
{"formula": "Ti4AgIn5", "space_group": "P4/mmm", "property": "magnetic ground state among collinear orders", "method": {"name": "r²SCAN", "program": "our DFT code", "known_error": "On metals with no moment on V to Ni or in an f shell in our tests, it told rightly whether a magnet has a net moment or is an antiferromagnet in 4 of 7, gave moments to 7 of 18 that have no magnetic order, and made weak magnets' moments several times too large. Its competing phases and elements may have used any of our builds. Put on one zero, their energies agreed within 0.13 meV per atom in nine of ten, but about one magnetic run in fifty ended in another state."}, "notes": ["The moments are spins alone, and a site's is that within a sphere whose radius is about 0.4 of its atom's shortest bond.", "A label such as Ti1 counts that element's sites, in the structure's order."], "caution": "Some of these results are doubtful; see the notes after them.", "structure": {"cell": {"a": 3.004, "c": 21.314}, "sites": [["Ti", "2g", 0, 0, 0.1996], ["Ti", "2g", 0, 0, 0.3994], ["Ag", "1a", 0, 0, 0], ["In", "1d", 0.5, 0.5, 0.5], ["In", "2h", 0.5, 0.5, 0.101], ["In", "2h", 0.5, 0.5, 0.2998]], "relaxed_in": "r²SCAN", "starting_structure": "a calculated one from the Alexandria database"}, "values": {"magnetic_order": "antiferromagnetic", "kind_of_order_is_decided_in_this_method": true, "net_moment_μB_per_formula_unit": 0.0, "site_moments_μB": {"Ti1": [0.71, -0.71], "Ti2": [0.8, -0.8]}, "list_of_orders": [{"order": "the ground state's order (spins opposed in all of the Ti1–Ti1 pairs at 3.01 Å, all of the Ti1–Ti2 pairs at 4.21 Å, 1/5 of the Ti2–Ti2 pairs at 4.25 Å and none of the Ti1–Ti1 pairs at 8.43 Å)", "energy_meV_per_magnetic_atom": -10.9}, {"order": "spins opposed in all of the Ti1–Ti1 pairs at 3.01 Å, all of the Ti1–Ti2 pairs at 4.21 Å, 1/5 of the Ti2–Ti2 pairs at 4.25 Å and all of the Ti1–Ti1 pairs at 8.43 Å (0.6 μB on Ti)", "energy_meV_per_magnetic_atom": -4.9}, {"order": "spins opposed in all of the Ti1–Ti1 pairs at 3.01 Å, all of the Ti1–Ti2 pairs at 4.21 Å, none of the Ti2–Ti2 pairs at 4.25 Å and none of the Ti1–Ti1 pairs at 8.43 Å (0.5 μB on Ti)", "energy_meV_per_magnetic_atom": -4.8}, {"order": "no moments", "energy_meV_per_magnetic_atom": 0}]}, "ground_state": {"method": "r²SCAN", "program": "our DFT code", "energy_above_hull_meV_per_atom": 27}, "repeats": [{"of": "relaxation and ground state", "report": ["It gave no result. It was stopped before it finished."], "run_times": {"this_calculation": ["The learned potential PET-OMat, finite-difference Hessian to precondition DFT's relaxation (20 atoms): 8 s on 4 vCPUs (AMD EPYC).", "VASP, r²SCAN relaxation, unfinished (20 atoms, 256 k-points, spin-polarised): 5.0 h on 32 vCPUs (AMD EPYC).", "Together these used 160 vCPU-hours."]}}], "notes_on_the_results": {"notes": ["By their coarse meshes of k-points, the list's energies can be several meV off.", "Spins are opposed in all of the Ti1–Ti1 pairs at 3.00 Å and in all of the Ti2–Ti2 pairs at 3.00 Å. Only some starts reach its moments, and DFT often gives such a metal moments that the real one lacks, so this one's may not be real.", "This is the lowest state found from 28 collinear starts. The list's distances and energies, per Ti, are from rougher runs with fewer k-points, on the structure relaxed from parallel spins. With the two compared states relaxed and with the full k-points, this state lies 9.3 meV per Ti below the state without moments. The list leaves out further states, from −4.7 up."]}}